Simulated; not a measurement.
{"formula": "SrVO2(SeO3)F", "space_group": "Pbca", "property": "point defect", "of": {"defect": "F on O's site", "site": ["O", "8c", 0.0484, 0.0158, 0.373]}, "method": {"name": "DD-RSH-CAM supercell at one k-point, with the atoms held where r²SCAN left them after a search in PBEsol, and corrected for its size", "program": "VASP 6.6.1, with our DFT code for the band gap and the permittivities, and pydefect 0.10.1 for the correction"}, "notes": ["Charges from +1 to −1 were calculated, in a supercell of 144 atoms whose images lie 12.7 Å apart. There, at one mean-value k-point, away from Γ, VASP relaxed eleven defect structures with PBEsol, and then, with r²SCAN, the best at each charge that the defect held. A relaxation stops, often at its first step in the second functional, once it is predicted to gain under 4 meV more in the first or 8 meV in the second, and that gain is counted. One that runs out of steps may have up to 50 meV left. The size correction (after Kumagai and Oba) uses a static permittivity of 7.0 to 12.9 by axis. Of three sites it is on the one that is lowest at a charge of +1, by 0.10 and 0.36 eV in PBEsol. Its other charges were started only there, and on another site its levels may differ. Of the five sites that O has, only three were calculated.", "VASP then ran DD-RSH-CAM on three of the defect's structures and on the perfect cell, with the atoms held. Those are the states that were stable in r²SCAN or might become so, and the hybrid hasn't tested any other charge. The valence-band top is the perfect cell's highest level, moved by r²SCAN's step from its k-point to the true top, and the gap of 6.3 eV is DD-RSH-CAM's by our DFT code. DD-RSH-CAM's share of exact exchange falls from 100% at short range to 30% at long range, which is the inverse of the crystal's electronic permittivity, and is half way between at 0.4 Å. Where a band edge is made of d levels whose shell isn't full, DD-RSH-CAM's gap can be far too wide: by 1 to 3 eV in the monoxides from MnO to NiO (Liu et al., 2020, J. Phys.: Condens. Matter 32, 015502). In our tests it is 0.7 eV too wide in TiO₂, whose shell is empty, and in LiCoO₂, whose cobalt has no moment, it is 6.5 eV where HSE06 gives 4.2.", "Only the nearest neighbours are listed, so longer bonds may be left out.", "The remaining notes are on the crystal's structure and ground state.", "In our tests on thirteen oxides of pentavalent V, the gap in r²SCAN was from 13% narrower than the measured one to 30% wider, and more often wider."], "caution": "Some of these results are doubtful; see the notes after them.", "structure": {"cell": {"a": 8.033, "b": 12.888, "c": 9.806}, "sites": [["Sr", "8c", 0.136, 0.1792, 0.2341], ["V", "8c", 0.0862, 0.5962, 0.9511], ["Se", "8c", 0.1707, 0.5915, 0.5542], ["O", "8c", 0.0484, 0.0158, 0.373], ["O", "8c", 0.1284, 0.6122, 0.391], ["O", "8c", 0.1363, 0.1545, 0.5692], ["O", "8c", 0.1859, 0.6684, 0.8428], ["O", "8c", 0.2288, 0.0387, 0.0575], ["F", "8c", 0.0982, 0.7011, 0.1061]], "relaxed_in": "r²SCAN", "starting_structure": "a measured one from the Crystallography Open Database"}, "values": {"host_band_gap_eV": 6.34, "stable_charges": [1, 0], "transition_levels": [{"charges": "+1/0", "above_valence_band_eV": 1.68, "below_conduction_band_eV": 4.66}]}, "ground_state": {"method": "r²SCAN", "program": "our DFT code", "energy_above_hull_meV_per_atom": 0, "magnetic_order": "none"}, "notes_on_the_results": {"notes": ["As the Fermi level rises through the gap, the defect's charge goes from +1 to 0. (+1/0) lies 1.68 eV above the valence-band top and 4.66 eV below the conduction-band bottom. No negative state was found to be stable in the gap.", "Counting from the valence-band top, the study from r²SCAN's energies, in HSE06's gap of 4.5 eV, has (+1/0) at 2.10 eV. That puts (+1/0) 2.38 eV below HSE06's conduction-band bottom.", "At a charge of +1, it has 2 V at 1.85 to 2.44 Å and 1 Sr at 2.64 Å, where O had 2 V at 1.66 to 2.28 Å and 1 Sr at 2.61 Å. At a charge of 0, with one unpaired electron and 82% of the atoms' spin on one V, it has 2 V at 1.91 to 2.33 Å and 1 Sr at 2.53 Å, where O had 2 V at 1.66 to 2.28 Å and 1 Sr at 2.61 Å.", "At a charge of +1, DD-RSH-CAM leaves a force of 1.2 eV/Å, net of any in the perfect cell, on an atom, so that state might gain up to some tenths of an eV by relaxing."], "on_the_method": {"known_error": "This sort of defect wasn't checked systematically, but donors' levels deeper than 0.1 eV were 0.4 eV from measured ones on average, and anion vacancies' 0.2 eV."}}, "run_times": {"this_property": ["Our DFT code, r²SCAN DFPT permittivity and Born charges with their ground state (72 atoms, 12 k-points, further k-points of its own for the field's response): 85 s on 16 vCPUs (AMD EPYC).", "Our DFT code, RPA@r²SCAN dielectric matrix at one q-point with its ground state (72 atoms, 1 k-point, 4,235 empty bands, 100 eV screening cutoff): 7.4 min on 16 vCPUs (AMD EPYC).", "Our DFT code, DD-RSH-CAM single point (72 atoms, 4 k-points): 5.2 min on 32 vCPUs (AMD EPYC).", "Our DFT code, DD-RSH-CAM's screened stand-in single point with band energies (72 atoms, 4 k-points, bands at 1 k-point): 5.4 min on 32 vCPUs (Intel Xeon).", "Our DFT code, r²SCAN single point (72 atoms, 12 k-points): 19 s on 16 vCPUs (AMD EPYC).", "Our DFT code, HSE06 single point with band energies (72 atoms, 4 k-points, bands at 1 k-point): 4.0 min on 32 vCPUs (AMD EPYC).", "Our DFT code, r²SCAN single point with band energies (72 atoms, 24 k-points, bands at 4 k-points): 27 s on 16 vCPUs (AMD EPYC).", "Our DFT code, r²SCAN DFPT Γ-point phonons, permittivity and Born charges with their ground state (72 atoms, 12 k-points, further k-points of its own for the field's response): 7.2 min on 16 vCPUs (AMD EPYC).", "pydefect, finite-size charge corrections, 13 runs: 2 to 3 s each on 4 vCPUs (AMD EPYC), summing to 36 s.", "Its runs, timed or not, include those on the perfect crystal, and the semilocal search for the defect's structures."]}}